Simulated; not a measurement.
{"formula": "CuGaCl4", "space_group": "P-42c", "property": "orbital make-up of the electronic states", "method": {"name": "r²SCAN, with Löwdin's projections of the states", "program": "our DFT code", "known_error": "In our tests on 61 crystals, our DFT code and VASP agreed within 0.05 eV on a centre and 1 point on a share nine times in ten, but another choice of orbitals often changes a share by 10 to 60% of itself, and typically moves a centre by 0.1 eV, or by 0.3 for an early metal's d and 0.7 for a metal's p."}, "notes": ["Our DFT code projects the states on free atoms' orbitals, made orthogonal by Löwdin's method, and our own script averages over energy, so counts and shares are approximate.", "A shell's centre is the mean energy of the middle 80% of its filled states, over all its element's atoms, and its marks are the means around their 10% and 90% points. Its count includes its share of the bonds, so a formally empty shell has one too.", "Energies are from the valence-band top, and states are counted down to −12 eV, or −17 for Ga 4s, Ga 4p and Cl 3p. A shell may have gaps between its marks, so its centre is a mean and needn't be a level. Weight in a distant band can pull a mark far out, and the centre too.", "The shares of the highest filled and the lowest empty state are means over any states that are degenerate with them. Those within 0.3 eV can differ, since a flatter band nearby can outweigh that state.", "The rest of the states lies in shells that aren't named, such as most elements' outer s, or in no orbital, as between the atoms. At the lowest empty state it is so large that the named shells are a poor description. Most metals' empty p shells aren't projected on, so their neighbours' counts and shares take in part of that weight.", "The remaining notes are on the crystal's structure and ground state.", "r²SCAN puts Cu's and Ag's filled d levels too high, so such a compound's gap is typically 1 to 2 eV too narrow, and can close."], "structure": {"cell": {"a": 5.43, "c": 10.141}, "sites": [["Cu", "2e", 0, 0, 0], ["Ga", "2b", 0.5, 0, 0.25], ["Cl", "8n", 0.2358, 0.2665, 0.6261]], "relaxed_in": "r²SCAN", "starting_structure": "a measured one from the Crystallography Open Database"}, "values": {"filled_shells": {"Cu 3d": {"electrons_per_atom": 9.8, "centre_eV": -0.41, "lower_mark_eV": -2.4, "upper_mark_eV": -0.1}, "Ga 4s": {"electrons_per_atom": 0.8, "centre_eV": -9.58, "lower_mark_eV": -16.8, "upper_mark_eV": -6.8}, "Ga 4p": {"electrons_per_atom": 1.5, "centre_eV": null, "lower_mark_eV": null, "upper_mark_eV": -4.0}, "Cl 3p": {"electrons_per_atom": 5.4, "centre_eV": -3.98, "lower_mark_eV": -5.9, "upper_mark_eV": -2.5}}, "shares_within_0.3_eV_of_the_valence_band_top_percent": {"Cu 3d": 84, "Cl 3p": 14, "Ga 4p": 1, "the rest": 2}, "shares_within_0.3_eV_of_the_conduction_band_bottom_percent": {"Ga 4s": 38, "Cl 3p": 25, "Ga 4p": 1, "Cu 3d": 1, "the rest": 35}, "shares_of_the_highest_filled_state_percent": {"Cu 3d": 80, "Cl 3p": 18, "the rest": 2}, "shares_of_the_lowest_empty_state_percent": {"Ga 4s": 37, "Cl 3p": 23, "the rest": 40}}, "ground_state": {"method": "r²SCAN", "program": "our DFT code", "energy_above_hull_meV_per_atom": 0, "magnetic_order": "none"}, "notes_on_the_results": {"notes": ["Part of Ga 4p lies far down, among the s bands, which pull its lower mark down to −16.9 eV, and can pull its centre too, which comes out at −9.01 eV, so neither is given as a value."]}, "run_times": {"this_property": ["Our DFT code, r²SCAN single point with density of states (12 atoms, 75 k-points, 600-point k-mesh for the density of states): 15 s on 16 vCPUs (AMD EPYC)."]}}